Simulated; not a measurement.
{"formula": "CsLiPbCl4", "space_group": "P2_1/m", "property": "Bader charges", "method": {"name": "r²SCAN+rVV10, with Bader's analysis of the density", "program": "our DFT code", "known_error": "In our tests on over 100 crystals, our DFT code's and VASP's mean charges of an element differed by 0.01 e in the median, and by about 0.3 e at most, in perchlorates, where our DFT code's match a calculation with all the electrons."}, "notes": ["Sites are numbered by element in the order of the structure's list, and are given only where an element's atoms differ by 0.05 e or more.", "A Bader charge is not an oxidation state: in a salt it's usually smaller, and in an alloy it also counts how the atoms share the space.", "Our own script averages the atoms' charges, and gives any maximum of the density on a bond between two like atoms of a non-metal or metalloid to those atoms.", "The values leave out spin–orbit coupling.", "The remaining notes are on the crystal's structure and ground state.", "Without spin–orbit coupling, the gap in r²SCAN+rVV10 of a halide of Tl or Pb is typically about 10% too narrow.", "With spin–orbit coupling a gap in r²SCAN+rVV10 is usually too narrow, so it needn't be nearer the real one than the gap without."], "caution": "The crystal's structure or ground state is in some doubt; see the notes after the results.", "values": {"mean_charges_e": {"Cs": 0.88, "Li": 0.89, "Pb": 1.34, "Cl": -0.78}, "charges_of_unlike_sites_e": {"Cl1": -0.81, "Cl2": -0.78, "Cl3": -0.76}, "mean_basin_volumes_Å3": {"Cs": 38.4, "Li": 3.3, "Pb": 23.6, "Cl": 32.9}}, "structure": {"cell": {"a": 6.44, "b": 6.975, "c": 10.015, "beta": 118.51}, "sites": [["Cs", "2e", 0.1533, 0.25, 0.4314], ["Li", "2e", 0.6666, 0.25, 0.8074], ["Pb", "2e", 0.2755, 0.25, 0.9568], ["Cl", "2e", 0.841, 0.25, 0.6557], ["Cl", "2e", 0.9347, 0.25, 0.0596], ["Cl", "4f", 0.4196, 0.5062, 0.781]], "relaxed_in": "r²SCAN+rVV10", "starting_structure": "a calculated one from the Alexandria database"}, "ground_state": {"method": "r²SCAN+rVV10", "program": "our DFT code", "energy_above_hull_meV_per_atom": 25, "magnetic_order": "none"}, "notes_on_the_results": {"notes": ["The remaining notes are on the crystal's structure and ground state.", "The crystal's relaxation moved far from the starting structure."]}, "run_times": {"this_property": ["Our DFT code, r²SCAN+rVV10 single point with Bader charges (14 atoms, 112 k-points): 22 s on 16 vCPUs (Intel Xeon)."]}}